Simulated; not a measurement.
{"formula": "TlTbS2", "space_group": "R-3m", "property": "band gap", "method": {"name": "HSE06, without phonons or spin–orbit coupling, but for the values that name the coupling", "program": "our DFT code", "known_error": "In our tests on six semiconductors with 4f electrons in the core, HSE06's gap was narrower than the measured one, mostly an edge of absorption, by 0.35 eV on average and by up to 0.6."}, "notes": ["Real 4f levels can lie within the gap, and absorb light below it.", "Coordinates of k are in the reciprocal axes of the conventional cell.", "The remaining notes are on the crystal's structure and ground state.", "Tb is calculated as trivalent, with its 4f electrons held in the core, so their moment and levels are left out. Its PAW file is pslibrary's, regenerated with an added f projector that was set by agreement with VASP.", "The ground state's values with spin–orbit coupling are our DFT code's without it, plus the changes that VASP finds in r²SCAN, since our DFT code can't add it with our PAW files that hold 4f electrons in the core."], "caution": "The crystal's structure or ground state is in some doubt; see the notes after the results.", "values": {"band_gap_eV": 2.12, "gap_type": "indirect", "valence_top_at": "zone-boundary point k = (0, 0, 1.5)", "conduction_bottom_at": "zone-boundary point k = (0, 0.5, 1)", "least_direct_gap_eV": 3.17, "least_direct_gap_at": "zone-boundary point k = (0, 0, 1.5)", "band_gap_with_spin_orbit_eV": 2.0, "least_direct_gap_with_spin_orbit_eV": 3.12}, "structure": {"cell": {"a": 4.006, "c": 22.365}, "sites": [["Tl", "3a", 0, 0, 0], ["Tb", "3b", 0, 0, 0.5], ["S", "6c", 0, 0, 0.2337]], "relaxed_in": "r²SCAN+rVV10", "starting_structure": "a calculated one from the Materials Project"}, "ground_state": {"method": "r²SCAN+rVV10", "program": "our DFT code", "energy_above_hull_meV_per_atom": 0, "band_gap_eV": 1.78, "band_gap_with_spin_orbit_eV": 1.67, "magnetic_order_without_4f_moments": "none"}, "notes_on_the_results": {"notes": ["The gap with spin–orbit coupling is HSE06's, less the 0.12 eV that the coupling takes from the gap in VASP's r²SCAN on this structure. That is only an estimate, and may be too wide, since VASP's band edges weren't searched for. The least direct gap with it is estimated in the same way. The coupling can't be added in our DFT code, since our PAW files with 4f electrons in the core are only scalar-relativistic.", "The remaining notes are on the crystal's structure and ground state.", "The ground state's band edges weren't searched for again with spin–orbit coupling, so its gap with that may be too wide."]}, "run_times": {"this_property": ["Our DFT code, HSE06 single point with band energies, 2 runs (4 atoms, 100 k-points): 18 s (bands at 1 k-point) and 29 s (bands at 4 k-points) on 16 vCPUs (AMD EPYC)."]}}